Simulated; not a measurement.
{"formula": "C4H5AgN2", "space_group": "P2_1/c", "property": "self-trapping of a carrier as a small polaron", "of": {"carrier": "hole"}, "method": {"name": "r²SCAN+rVV10 supercell at one k-point, searched from several distortions in PBEsol, with the carrier's self-interaction avoided by taking its energy from an orbital of the distorted, neutral cell and its forces from a run with a twentieth of it, and corrected for the cell's size", "program": "VASP 6.6.1, with our DFT code for the permittivities, and pydefect 0.10.1 for the correction", "known_error": "In 34 cases in oxides and halides, of which only three were free holes, it agreed with measurement on whether a carrier traps itself."}, "notes": ["The remaining notes are on the crystal's structure and ground state.", "The gap in r²SCAN+rVV10 is typically 20 to 30% too narrow, by our tests."], "values": {"trapping_energy_eV": null}, "structure": {"cell": {"a": 7.372, "b": 5.81, "c": 12.807, "beta": 121.6}, "sites": [["Ag", "2a", 0, 0, 0], ["Ag", "2b", 0.5, 0, 0], ["C", "4e", 0.1565, 0.0655, 0.2717], ["C", "4e", 0.2646, 0.5464, 0.8818], ["C", "4e", 0.2666, 0.7368, 0.2443], ["C", "4e", 0.308, 0.5442, 0.1842], ["N", "4e", 0.1581, 0.5724, 0.685], ["N", "4e", 0.3353, 0.746, 0.3643], ["H", "4e", 0.0805, 0.2317, 0.2492], ["H", "4e", 0.1595, 0.4795, 0.1054], ["H", "4e", 0.2975, 0.4918, 0.9704], ["H", "4e", 0.3848, 0.0973, 0.7482], ["H", "4e", 0.4125, 0.598, 0.1517]], "relaxed_in": "r²SCAN+rVV10", "starting_structure": "a measured one from the Crystallography Open Database"}, "ground_state": {"method": "r²SCAN+rVV10", "program": "our DFT code", "energy_above_hull_meV_per_atom": 194, "magnetic_order": "none"}, "notes_on_the_results": {"notes": ["The supercell has 96 atoms, and its images lie 9.4 Å apart. In that cell, at one mean-value k-point, away from Γ, VASP relaxed seven starting distortions with PBEsol, and then with r²SCAN+rVV10 the lowest that stayed localised and the likeliest that didn't. In r²SCAN+rVV10, at that k-point, the undistorted cell's highest filled orbital is 61% on C, 22% on Ag and 14% on N, counting only what lies within spheres about the atoms. The hole's level is the energy of the highest filled orbital of the distorted, neutral cell.", "Self-trapping energy: not settled, since the hole keeps mostly to one part of the cell, but no two atoms hold a fifth of its orbital, which is the least that counts as localised here.", "In the lowest localised structure that was reached in PBEsol, the hole gains 0.01 eV over a free one at the valence-band top, and its level lies 0.23 eV above that edge. That energy includes anything that the crystal would gain by the same distortion without the hole. In this small cell the hole is on the verge of spreading out, so these numbers are for the lowest-energy structure in which it stayed localised. The true polaron may be a little wider, with a slightly different energy, and its level's depth is less certain than usual. These numbers, and the structure below, are only for information and may be wrong.", "14% of its orbital is on one C, with 24% in all on two more C nearby. The first C's 2 bonds to N, of 1.35 Å, lengthen by 0.02 Å, and its bond to C, of 1.48 Å, shortens by 0.01 Å.", "These energies already include pydefect's correction for the cell's small size, mostly for the ions' polarisation beyond it. It lowers the hole's energy by 0.06 eV and deepens its level by 0.11 eV, but those parts depend on the supercell. The correction uses a high-frequency permittivity of 2.9 to 3.6 by axis, and a static permittivity taken as 3.3 to 3.9 by axis. In our DFT code's perturbation theory with r²SCAN a polar vibration is too near zero in frequency to fix the permittivity, and that vibration is taken as real and very soft.", "The remaining notes are on the crystal's structure and ground state.", "Its volume ends 7% smaller than in the measured structure from which it began. The calculation leaves out thermal and zero-point expansion."]}, "run_times": {"this_property": ["Our DFT code, r²SCAN single point (48 atoms, 18 k-points): 17 s on 4 vCPUs (AMD EPYC).", "Our DFT code, r²SCAN single point (48 atoms, 90 k-points): 19 s on 16 vCPUs (AMD EPYC).", "Our DFT code, r²SCAN single point with band energies, 2 runs (48 atoms, 18 k-points): 11 s (bands at 26 k-points) and 19 s (bands at 73 k-points) on 16 vCPUs (AMD EPYC).", "Our DFT code, r²SCAN DFPT Γ-point phonons, permittivity and Born charges with their ground state (48 atoms, 18 k-points, further k-points of its own for the field's response): 92 s on 16 vCPUs (AMD EPYC).", "pydefect, finite-size charge corrections: 3 s on 4 vCPUs (AMD EPYC)."]}}